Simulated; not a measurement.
{"formula": "MgF2", "space_group": "I4_1/amd", "property": "refractive index and optical absorption", "method": {"name": "r²SCAN by independent particles, moved to HSE06's gap, without excitons, local fields, phonons or spin–orbit coupling", "program": "dft", "known_error": "In our tests on 54 crystals with direct gaps over 1.2 eV, it missed the refractive index measured below the gap by 3% on average, while Abbe numbers were about a quarter too high, and absorption near the edge was often only half the measured."}, "notes": ["The onsets rest on HSE06's gap, which is too narrow in such halides, and leave out excitons, which lower a real edge and so take back part of that error. In our tests on five, that gap lay from 1.5 eV under the measured edge of absorption to 0.3 above it.", "The remaining notes are on the crystal's structure and ground state.", "The gap of a halide in r²SCAN is typically 25 to 35% too narrow, by our tests."], "structure": {"origin_choice": 2, "cell": {"a": 3.879, "c": 9.546}, "sites": [["Mg", "4a", 0, 0.75, 0.125], ["F", "8e", 0, 0.25, 0.0861]], "relaxed_in": "r²SCAN", "starting_structure": "a calculated one from the Alexandria database"}, "values": {"refractive_index_at_long_wavelengths": 1.34, "electronic_permittivity": 1.81, "refractive_index_at_589_nm": 1.35, "birefringence_at_long_wavelengths": 0.009, "birefringence_at_589_nm": 0.009, "abbe_number": 130, "onset_of_direct_absorption_at_1_per_μm_eV": 9.79, "onset_above_band_gap_eV": 0.33, "onset_of_direct_absorption_at_10_per_μm_eV": 10.12, "direct_absorption_at_589_nm_per_μm": 0, "efficiency_of_an_ideal_solar_cell_0.5_μm_thick_by_direct_absorption_percent": 0.0}, "measured": ["Measured on MgF2 (rutile, P42/mnm): electronic permittivity 1.9.", "Measured on MgF2 (rutile, P42/mnm): electronic permittivity 1.91.", "Measured on MgF2 (tetragonal, P42/mnm): refractive index 1.38 (anisotropic).", "Measured on MgF2 (P42/mnm): refractive index 1.39 (at 633 nm).", "Measured on MgF2 (P42/mnm): refractive index 1.378 (at 1000 nm, Kodak Irtran 1).", "Measured on MgF2 (P42/mnm): size of the birefringence 0.012 (single crystal, green light, optically positive)."], "ground_state": {"method": "r²SCAN", "program": "dft", "energy_above_hull_meV_per_atom": 41, "magnetic_order": "none"}, "notes_on_the_results": {"notes": ["Every transition is moved up by 1.40 eV, which makes the least direct gap 9.78 eV, as in HSE06. The band gap in HSE06 is 9.45 eV, and without phonons nothing is absorbed between the two.", "The transition across r²SCAN's least direct gap, at Γ, is allowed: its Kane energy 2|p|²/m is 5.61 eV, as a mean over polarisations (8.4 across c and 0.00 along c). That is summed over the 4 transitions within about 0.03 eV of the lowest. Another strong transition lies only 0.07 eV higher, and isn't counted.", "The polarisations' onsets lie close together: their spread, from where one reaches 1 per μm to where all do, is 0.06 eV.", "Up to 17 eV, the mean ε₂, smoothed, has a peak of 1.1 at 15.6 eV.", "The remaining notes are on the crystal's structure and ground state.", "The crystal lies 41 meV per atom above another structure of this formula, one from the Materials Project in space group P4_2/mnm."]}, "run_times": {"this_property": ["HSE06 single point with band energies (6 atoms, 75 k-points, bands at 5 k-points): 10 s on 16 vCPUs (AMD EPYC).", "r²SCAN single point with independent-particle optics, 2 runs (6 atoms, 200 k-points): 5 s (1 k-point for the optics, 15 empty bands) and 19 s (21 empty bands) on 4 vCPUs (AMD EPYC).", "Together these used 4.3 vCPU-minutes."]}}